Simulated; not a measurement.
{"formula": "Fe4B3", "space_group": "Pnma", "property": "magnetic ground state among collinear orders", "method": {"name": "r²SCAN", "program": "dft", "known_error": "On metals of V to Ni other than oxides and halides in our tests, it told rightly whether a magnet has a net moment or is an antiferromagnet in 82 of 96, made strong magnets' net moments 14% too large on average, and gave moments to 13 of 22 that have no magnetic order. Its competing phases and elements may have used any of our builds. Put on one zero, their energies agreed within 0.13 meV per atom in nine of ten, but about one magnetic run in fifty ended in another state."}, "notes": ["The moments are spins alone, and a site's is that within a sphere whose radius is about 0.4 of its atom's shortest bond.", "A label such as Fe1 counts that element's sites, in the structure's order.", "Moments that are too large can reverse the polarisation's sign, as they do in iron.", "r²SCAN puts the magnetic metals Cr, Fe and Co too low in energy beside many of their compounds, so one that has been made can seem unstable, most of all where that element is among its competing phases.", "In our tests r²SCAN made most magnetic metals' net moments too large, a few by over half. A weak moment can be several times too large, and even a large one may not be real."], "caution": "Some of these results are doubtful; see the notes after them.", "structure": {"cell": {"a": 12.253, "b": 2.937, "c": 6.695}, "sites": [["Fe", "4c", 0.0484, 0.25, 0.2498], ["Fe", "4c", 0.1273, 0.25, 0.6579], ["Fe", "4c", 0.3022, 0.25, 0.8746], ["Fe", "4c", 0.3469, 0.25, 0.4797], ["B", "4c", 0.0226, 0.25, 0.9384], ["B", "4c", 0.239, 0.25, 0.1736], ["B", "4c", 0.4629, 0.25, 0.9797]], "relaxed_in": "r²SCAN", "starting_structure": "a guess, made by putting other elements into another crystal's structure, and relaxing or resizing it with learned potentials"}, "values": {"magnetic_order": "ferromagnetic", "kind_of_order_is_decided_in_this_method": true, "net_moment_μB_per_formula_unit": 8.51, "magnetisation_T": 1.65, "site_moments_μB": {"Fe1": 1.91, "Fe2": 2.37, "Fe3": 2.14, "Fe4": 2.42, "B1": -0.05, "B2": -0.17, "B3": -0.05}, "spin_polarisation_at_fermi_level_percent": -35, "list_of_orders": [{"order": "parallel spins", "energy_meV_per_magnetic_atom": 0}, {"order": "spins opposed in none of the Fe3–Fe4 pairs at 2.45 Å, none of the Fe1–Fe3 pairs at 2.49 Å, none of the Fe2–Fe3 pairs at 2.55 Å, none at 2.59 Å and all of the Fe1–Fe2 pairs at 2.68 Å", "energy_meV_per_magnetic_atom": 21}, {"order": "spins opposed in none of the Fe3–Fe4 pairs at 2.45 Å, all of the Fe1–Fe3 pairs at 2.49 Å, none of the Fe2–Fe3 pairs at 2.55 Å, none at 2.59 Å and none of the Fe1–Fe2 pairs at 2.68 Å", "energy_meV_per_magnetic_atom": 69}, {"order": "spins opposed in all of the Fe3–Fe4 pairs at 2.45 Å, none of the Fe1–Fe3 pairs at 2.49 Å, none of the Fe2–Fe3 pairs at 2.55 Å, all at 2.59 Å and none of the Fe1–Fe2 pairs at 2.68 Å", "energy_meV_per_magnetic_atom": 108}]}, "ground_state": {"method": "r²SCAN", "program": "dft", "energy_above_hull_meV_per_atom": 15}, "notes_on_the_results": {"notes": ["By their coarse meshes of k-points, the list's energies can be several meV off.", "The polarisation is averaged over about 0.1 eV, and is negative since it favours the minority spin.", "This is the lowest state found from 57 collinear starts. The list's distances and energies, per Fe, are from rougher runs with fewer k-points, on the structure relaxed from parallel spins. With the two compared states relaxed and with the full k-points, the best other state lies 17.1 meV per Fe higher. The list leaves out further states, from +106 up."]}}